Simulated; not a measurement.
{"material": "amorphous SiO₂/largely crystalline HfO₂ with an oxide layer of 75% Sr and 25% B", "family": "dipole layers between amorphous silica and largely crystalline hafnia", "design": {"dopant": "B", "codopant": "Sr", "share": 75}, "added_cations_1e14_per_cm2": {"B": 1.81, "Sr": 5.44}, "method": "Learned potentials made this structure. NEP89 quenched the two films, and PET-MAD relaxed them, and then, with every mass set to 25 u, melted the middle of the stack at 5000 K, held it at 3200 K for 4.5 ps, cooled it to 1400 K in 9 ps and then to 100 K, and relaxed it. r²SCAN at 500 eV (PAW, Γ point, dipole correction) then relaxed it for up to 12 steps, towards 0.12 eV/Å. Atoms tagged 0 stayed where the potentials put them, and those tagged 2 moved as one body. The undoped stacks' and crystalline oxides' values were calculated beforehand in the DFT code, with the same PAW files. A threshold shift is the vacuum step of a blank, which is the same stack with a layer of HfO₂, less this stack's.", "check_against_measurements": "This method missed its check: for six elements, differences between mean shifts were 0.32 V off, where 0.25 was allowed and predicting no change gives 0.44. That supports a large change's direction, and not its size. The other quantities are unchecked. No measured shift was compared for B. Measured with Sr alone, in other stacks: the most negative of five caps of unknown dose (Kirsch et al., Applied Physics Letters, 2008), whose shifts were 0.25 to 0.6 V in size (Sivasubramani et al., VLSI Symposium 2007).", "limits": "There is no silicon channel, gate metal or fixed charge, and the layer was put at the interface by hand. The potentials have no explicit long-range electrostatics. PET-MAD's energies favour large dipoles more than r²SCAN's do, so it probably exaggerates differences between layers. The slab's free faces can set its gap. The melt's height is fixed by an assumed volume for each oxide, which the added thickness mostly repeats.", "note": "This is one small glass. Its step scatters from glass to glass by 0.6 to 1.2 V, depending on the layer, so only the mean of many is a prediction. A state's shares are as the DFT code divides it among the atoms, and another division would give other shares.", "zero_of_the_shifts": "The blank only adds HfO₂ to HfO₂, which should shift nothing, yet its vacuum step lies 0.26 ± 0.05 V from that of the stack with no layer, for an unknown cause. So the zero of these shifts is unsure by about that much, and those from the blank were mostly more negative than the measured ones.", "threshold_shift_of_all_cells_V": {"mean": -0.932, "standard_error": 0.089, "cells": 127, "mean_from_the_stack_with_no_layer": -0.661}, "r2SCAN": {"vacuum_step_hafnia_less_silica_eV": 0.444, "slab_gap_eV": 3.561, "highest_filled_state_shares": {"Si": 0.0, "O": 0.95, "Hf": 0.05, "B": 0.0, "Sr": 0.0}, "lowest_empty_state_shares": {"Si": 0.17, "O": 0.65, "Hf": 0.1, "B": 0.01, "Sr": 0.08}, "threshold_shift_V": -2.239, "largest_force_left_eV_per_angstrom": 0.475, "dopants": {"B": {"effective_coordination_number": 2.96, "oxygen_bond_angstrom": 1.376, "share_of_its_oxygens_on_Si": 0.0, "share_of_its_oxygens_on_Hf": 0.67}, "Sr": {"effective_coordination_number": 5.73, "oxygen_bond_angstrom": 2.551, "share_of_its_oxygens_on_Si": 0.34, "share_of_its_oxygens_on_Hf": 0.76}}, "Si_O_Si_bridges": 44, "oxygens_on_one_Si": 8, "O_O_bonds": 0}, "structure_from_the_learned_potentials": {"cell_angstrom": [10.5, 10.5, 29.0], "elements": "Si O O Si O O Si O O O O O O O O O O O Si Si O Si O O O O Si Si O O Si O O Si Si O Si O Si Si O O O O Si Si O O O O O O O Si Si O O O Si Si Si O O Si O O O Si O O O Si O O O O Hf O O O O Hf O O O O Hf O O O O O O Hf O Hf O O Hf O O O O Hf Hf Hf Hf Hf O Hf Hf Hf Hf O Hf Hf Hf O Hf O O O O Hf O Hf O O O O O O O O O O Hf O O Hf O Hf O O O O B O O Sr B Sr Sr Sr O Sr O O O Sr O", "tags": "00100110100011011001000010011011101100100111100001101101110010010111010111121121111211222212122221221222112121112122112211122111221212221122211211111111111111111", "positions_angstrom": [[9.808, 4.388, 6.162], [6.827, 3.411, 7.956], [0.482, 3.456, 12.967], [0.954, 9.727, 6.61], [6.502, 7.398, 5.614], [4.826, 6.728, 10.099], [2.972, 4.476, 9.266], [2.878, 5.903, 8.518], [8.576, 7.524, 9.967], [0.759, 0.532, 5.624], [5.803, 4.938, 6.166], [9.678, 7.114, 7.618], [5.102, 5.611, 12.424], [4.298, 0.957, 11.723], [9.866, 4.404, 7.777], [3.069, 8.394, 9.306], [0.155, 2.011, 15.53], [4.779, 7.23, 7.451], [6.358, 0.833, 6.598], [8.654, 0.324, 11.393], [8.28, 4.0, 5.768], [10.03, 7.358, 6.055], [0.396, 3.266, 5.67], [7.738, 0.859, 7.497], [6.328, 4.465, 10.386], [0.888, 8.255, 5.929], [6.811, 3.658, 6.36], [9.985, 7.048, 10.728], [2.378, 9.844, 11.393], [4.859, 0.7, 7.314], [0.053, 4.267, 9.235], [2.946, 7.319, 11.753], [5.912, 2.929, 12.427], [3.263, 0.778, 7.748], [5.839, 3.424, 9.23], [3.145, 4.799, 10.868], [3.914, 7.117, 8.794], [10.159, 9.804, 7.632], [5.797, 1.592, 11.498], [6.037, 6.415, 6.809], [4.265, 3.652, 8.775], [10.041, 3.21, 10.358], [5.886, 1.969, 9.924], [1.581, 3.766, 8.989], [3.984, 6.092, 11.368], [0.844, 1.93, 6.475], [7.196, 6.24, 7.968], [6.655, 10.052, 5.617], [10.175, 5.834, 5.488], [1.687, 1.842, 11.318], [10.472, 5.688, 10.01], [2.39, 1.992, 7.038], [0.684, 8.121, 10.463], [2.876, 0.848, 10.913], [7.415, 8.677, 6.011], [8.97, 9.501, 12.282], [9.607, 1.43, 12.094], [3.164, 0.902, 9.348], [9.21, 0.554, 8.144], [8.287, 7.394, 8.386], [0.314, 0.396, 15.864], [6.299, 2.237, 5.753], [8.869, 8.301, 5.367], [2.238, 8.383, 10.694], [10.222, 1.77, 7.674], [7.573, 5.073, 12.758], [7.053, 0.588, 11.714], [6.308, 4.471, 12.043], [7.6, 8.695, 7.653], [8.974, 0.331, 9.771], [2.43, 9.941, 7.278], [0.226, 2.527, 11.684], [1.338, 2.94, 19.036], [5.565, 8.899, 13.779], [8.039, 10.14, 17.877], [6.226, 8.893, 23.622], [6.101, 3.932, 18.126], [2.83, 5.372, 19.965], [2.728, 8.896, 23.624], [6.967, 7.015, 17.336], [4.3, 0.587, 17.337], [8.209, 8.441, 16.807], [2.996, 1.834, 14.285], [4.473, 6.49, 21.62], [9.379, 10.087, 15.558], [5.822, 3.135, 16.221], [4.471, 2.492, 23.196], [9.724, 6.454, 23.581], [0.974, 9.215, 21.811], [2.724, 3.641, 23.633], [6.289, 7.65, 19.751], [6.222, 1.2, 23.567], [2.808, 3.239, 16.425], [2.725, 10.33, 22.09], [0.967, 1.244, 21.611], [6.226, 10.331, 22.094], [4.47, 1.24, 21.61], [3.117, 7.216, 14.867], [9.726, 10.334, 22.097], [9.726, 8.898, 23.628], [8.683, 7.676, 14.841], [4.476, 9.213, 21.805], [7.975, 1.244, 21.614], [4.476, 7.746, 23.2], [2.723, 4.256, 18.277], [7.994, 0.763, 19.456], [0.972, 2.492, 23.201], [1.652, 3.157, 14.743], [6.219, 3.641, 23.623], [10.037, 8.785, 13.94], [7.813, 6.507, 19.25], [9.978, 4.067, 18.548], [7.977, 7.747, 23.201], [3.426, 7.841, 18.624], [6.223, 5.081, 22.1], [2.723, 5.082, 22.106], [4.583, 6.635, 19.563], [0.853, 7.345, 14.24], [0.975, 7.748, 23.206], [9.723, 1.202, 23.571], [9.455, 2.111, 18.789], [2.693, 0.275, 19.85], [6.593, 9.408, 15.849], [9.725, 5.084, 22.107], [7.978, 6.492, 21.618], [0.838, 1.016, 19.284], [9.826, 10.376, 20.018], [6.138, 0.023, 20.014], [7.975, 3.966, 21.814], [7.979, 9.215, 21.808], [4.28, 2.95, 18.874], [2.725, 6.453, 23.577], [9.275, 7.626, 18.343], [2.72, 1.199, 23.562], [0.974, 3.968, 21.819], [6.228, 6.451, 23.571], [4.527, 1.006, 19.298], [8.099, 4.585, 17.895], [4.47, 3.964, 21.808], [7.973, 2.495, 23.2], [9.722, 3.643, 23.633], [4.317, 1.911, 15.895], [6.715, 2.083, 18.573], [0.971, 6.495, 21.623], [5.476, 0.618, 14.695], [0.942, 5.143, 17.698], [5.925, 9.798, 14.732], [9.622, 5.308, 19.988], [0.84, 0.24, 17.379], [7.152, 7.582, 12.565], [1.97, 6.579, 14.622], [3.264, 9.623, 13.773], [9.654, 5.402, 14.028], [4.733, 7.634, 16.551], [1.715, 5.199, 14.654], [7.586, 1.32, 16.188], [6.258, 5.058, 19.875], [4.519, 5.362, 17.83], [1.084, 10.096, 14.643], [1.06, 7.305, 19.285], [9.645, 7.006, 12.273]]}, "structure_after_r2SCAN": {"cell_angstrom": [10.5, 10.5, 29.0], "elements": "Si O O Si O O Si O O O O O O O O O O O Si Si O Si O O O O Si Si O O Si O O Si Si O Si O Si Si O O O O Si Si O O O O O O O Si Si O O O Si Si Si O O Si O O O Si O O O Si O O O O Hf O O O O Hf O O O O Hf O O O O O O Hf O Hf O O Hf O O O O Hf Hf Hf Hf Hf O Hf Hf Hf Hf O Hf Hf Hf O Hf O O O O Hf O Hf O O O O O O O O O O Hf O O Hf O Hf O O O O B O O Sr B Sr Sr Sr O Sr O O O Sr O", "tags": "00100110100011011001000010011011101100100111100001101101110010010111010111121121111211222212122221221222112121112122112211122111221212221122211211111111111111111", "positions_angstrom": [[9.808, 4.388, 6.162], [6.827, 3.411, 7.956], [0.367, 3.479, 12.826], [0.954, 9.727, 6.61], [6.502, 7.398, 5.614], [4.824, 6.709, 10.086], [2.971, 4.475, 9.272], [2.878, 5.903, 8.518], [8.597, 7.468, 9.962], [0.759, 0.532, 5.624], [5.803, 4.938, 6.166], [9.678, 7.114, 7.618], [5.115, 5.569, 12.406], [4.256, 0.991, 11.657], [9.866, 4.404, 7.777], [3.091, 8.41, 9.274], [-0.027, 1.917, 15.25], [4.779, 7.23, 7.451], [6.358, 0.833, 6.598], [8.611, 0.262, 11.356], [8.28, 4.0, 5.768], [10.03, 7.358, 6.055], [0.396, 3.266, 5.67], [7.738, 0.859, 7.497], [6.333, 4.443, 10.375], [0.888, 8.255, 5.929], [6.811, 3.658, 6.36], [10.018, 7.008, 10.703], [2.33, 9.839, 11.339], [4.859, 0.7, 7.314], [0.057, 4.234, 9.222], [2.94, 7.318, 11.711], [5.916, 2.88, 12.391], [3.263, 0.778, 7.748], [5.836, 3.406, 9.229], [3.144, 4.8, 10.866], [3.914, 7.117, 8.794], [10.159, 9.804, 7.632], [5.77, 1.548, 11.46], [6.037, 6.415, 6.809], [4.265, 3.652, 8.775], [9.967, 3.146, 10.259], [5.897, 1.943, 9.89], [1.589, 3.748, 8.983], [3.995, 6.088, 11.37], [0.844, 1.93, 6.475], [7.196, 6.24, 7.968], [6.655, 10.052, 5.617], [10.175, 5.834, 5.488], [1.595, 1.814, 11.226], [10.506, 5.64, 10.01], [2.39, 1.992, 7.038], [0.696, 8.09, 10.382], [2.832, 0.852, 10.905], [7.415, 8.677, 6.011], [8.953, 9.412, 12.169], [9.541, 1.39, 12.046], [3.142, 0.902, 9.334], [9.21, 0.554, 8.144], [8.287, 7.394, 8.386], [0.153, 0.322, 15.592], [6.299, 2.237, 5.753], [8.869, 8.301, 5.367], [2.241, 8.381, 10.646], [10.222, 1.77, 7.674], [7.598, 4.988, 12.74], [7.023, 0.543, 11.682], [6.315, 4.422, 12.032], [7.6, 8.695, 7.653], [8.947, 0.298, 9.74], [2.43, 9.941, 7.278], [0.143, 2.484, 11.599], [0.842, 2.687, 18.846], [5.373, 8.945, 13.013], [7.444, 9.84, 17.484], [5.815, 8.561, 23.287], [5.624, 3.612, 17.873], [2.331, 5.057, 19.634], [2.317, 8.564, 23.289], [6.792, 6.782, 16.797], [4.032, 0.183, 17.046], [8.062, 8.209, 16.481], [2.859, 1.827, 13.959], [4.062, 6.158, 21.285], [9.269, 9.933, 15.338], [5.531, 2.798, 15.965], [4.06, 2.161, 22.861], [9.314, 6.122, 23.246], [0.564, 8.883, 21.476], [2.314, 3.309, 23.298], [5.818, 7.283, 19.078], [5.811, 0.868, 23.232], [2.546, 2.828, 16.255], [2.314, 9.998, 21.755], [0.556, 0.913, 21.276], [5.816, 9.999, 21.759], [4.06, 0.908, 21.275], [3.224, 7.147, 14.93], [9.315, 10.002, 21.762], [9.315, 8.566, 23.294], [8.794, 7.462, 14.689], [4.065, 8.881, 21.47], [7.564, 0.912, 21.28], [4.066, 7.415, 22.865], [2.262, 3.918, 17.983], [7.564, 0.427, 19.123], [0.561, 2.16, 22.866], [1.546, 3.086, 14.555], [5.809, 3.309, 23.288], [10.08, 8.619, 13.765], [7.42, 6.146, 18.777], [9.533, 3.697, 18.184], [7.567, 7.415, 22.866], [2.953, 7.583, 18.474], [5.812, 4.749, 21.765], [2.312, 4.75, 21.771], [4.096, 6.255, 19.253], [1.019, 7.301, 14.199], [0.564, 7.417, 22.871], [9.312, 0.87, 23.236], [8.989, 1.731, 18.242], [2.291, -0.043, 19.53], [6.632, 9.037, 15.039], [9.314, 4.752, 21.772], [7.567, 6.161, 21.284], [0.462, 0.74, 19.015], [9.414, 10.086, 19.657], [5.736, -0.376, 19.678], [7.565, 3.635, 21.479], [7.568, 8.884, 21.473], [3.802, 2.626, 18.6], [2.314, 6.122, 23.242], [8.937, 7.378, 18.092], [2.31, 0.867, 23.227], [0.563, 3.636, 21.484], [5.817, 6.119, 23.236], [4.147, 0.697, 19.023], [7.625, 4.31, 17.602], [4.059, 3.632, 21.474], [7.562, 2.163, 22.866], [9.311, 3.312, 23.298], [4.06, 1.587, 15.627], [6.224, 1.792, 18.431], [0.56, 6.163, 21.288], [5.231, 0.344, 14.467], [0.46, 4.638, 17.141], [5.789, 9.601, 14.132], [9.233, 4.977, 19.609], [0.682, 0.089, 17.089], [7.159, 7.441, 12.669], [2.115, 6.484, 14.587], [3.087, 9.227, 13.701], [9.676, 5.294, 14.05], [4.617, 8.116, 16.798], [1.858, 5.12, 14.503], [7.382, 1.094, 15.854], [5.849, 4.76, 19.572], [4.061, 5.013, 17.564], [0.971, 10.073, 14.378], [0.646, 7.059, 19.078], [9.754, 6.962, 12.264]]}, "run_times": ["melt and quench of 2 cells with the learned potential PET-MAD, 64 runs (161 atoms): 2,542 to 6,473 s each on 4 vCPUs (AMD EPYC, Intel Xeon).", "r²SCAN relaxation, 127 runs (161 atoms): 115 to 875 s each on 16 vCPUs (AMD EPYC, Intel Xeon).", "HSE06 single point, 4 runs (161 atoms): 391 to 465 s each on 16 vCPUs (AMD EPYC)."]}